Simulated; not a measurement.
{"property": "hyperfine couplings of a paramagnetic defect, as ESR and ENDOR would see them", "host": "hafnon, HfSiO₄", "formula": "HfSiO4", "defect": "La on a site of Hf next to an interstitial H", "symbol": "La_Hf–H_i", "charge": 1, "spin_S": "1/2", "method": "Every coupling is calculated by DFT, and not measured, in the plane-wave PAW program VASP 6.6.1 (a patched build), with the tensors as in Szász, Hornos, Marsman and Gali (Phys. Rev. B 88, 075202). Each is under its method's name: the screened hybrid HSE06; DD-PBE0, an unscreened hybrid with a share of 1/ε∞ = 0.269 of exact exchange (with ε∞ from r²SCAN in our DFT code); the meta-GGA r²SCAN; or the GGA PBEsol. With less exact exchange a trapped carrier tends to spread further. The cell has 180 sites, on r²SCAN's lattice from our DFT code, with the Γ point alone, a cutoff of 400 eV and the PAW files H, Hf_sv, La_GW, O and Si_GW. The starting structure and the spin came from an earlier search over sites, shapes and spins, in r²SCAN and HSE06 in our DFT code. HSE06 relaxed it at that spin, aiming at forces under 0.05 eV/Å. Each method was then made self-consistent at that one structure and spin, from HSE06's orbitals. The contact term includes VASP's perturbative term for the core's polarisation at O, which VASP finds with a GGA's potential in every method. It leaves out the frozen core's polarisation at Hf, La and Si. No quadrupole coupling is given for La and Hf, as the field gradient there depends too much on the PAW file or on spin–orbit coupling. The calculation is scalar-relativistic, with no spin–orbit coupling, and so has no g shift and no orbital term. It has no vibrations either. Nuclear spins, moments and abundances are from EasySpin's table, after Stone (IAEA INDC(NDS)-0658 and 0650).", "lab_check": "For nuclei other than transition-metal guests' own, the method passed its check against 73 measured couplings of 45 centres: HSE06's median error in a coupling's size was 7%, with 65 within 30%. DD-PBE0's was 7%, r²SCAN's 10% and PBEsol's 19%. HSE06's median error in 16 measured quadrupole couplings' sizes was 8%, and 58 of 71 centres had the point group of their source's model. Signs weren't checked, and many of the measured values were read from abstracts or from others' tables. Another 8 measured centres have no finished calculation.", "known_error": "In tests in HSE06 on a few centres, the largest coupling of the atom with the most spin changed by up to 7% in a cell twice as large (5 centres, in SiC, AlN, Si₃N₄ and HfO₂), by up to 3% with a higher cutoff and finer grids (9 centres), and by under 1% when relaxed further (10). In the first two of those tests, weaker couplings changed by up to 11% and 6%. All of those were at the Γ point. For five more centres in smaller cells of InGaZnO₄, In₂O₃ and ZnO, three of them at a mean-value point, the higher cutoff and finer grids changed none by over 4%. In narrower gaps the spin reaches further, and the errors are larger: for Se⁺ in Si, in PBEsol, 512 sites on a mesh changed the nearest Si's coupling by about 20%, and a weaker one by over a factor of two. Each PAW file was tested on a few small radicals or free ions, against all-electron X2C in PySCF in the same functional, with the coupling's operator by our own code. Each isotope below has VASP's error in a for the worst test with s-like spin, and for the worst with pure p or d spin, whose a comes from polarisation alone, where there was such a test. Those errors are percentages of the all-electron HSE06 value, and a positive one lies on the side away from zero. With p or d spin, much of r²SCAN's and PBEsol's difference from HSE06 in a is this error in the core's treatment, so b and the atoms' spins compare the functionals more fairly. The field gradients weren't tested in that way. Quadrupole couplings of B, Zn, Ga, Ge and In may be somewhat off. Searching 61 defects again, with three times the random moves, found a lower state at 7 of their 183 stable charges (4%).", "definitions": "Couplings are for H = S·A·I, with the state's whole spin S, and include the sign of the isotope's magnetic moment. The isotropic part a is the contact term. The axial part b is half of the dipolar principal value of largest size, so an axial tensor has a + 2b along its axis and a − b across it. At g = 2, 28.0 MHz splits a line by 1 mT. Vzz is the electric field gradient's principal value of largest size, and η is |Vxx − Vyy|/|Vzz|. In the methods other than HSE06, b and Vzz are from the principal values whose axes lie nearest to HSE06's. An atom's spin is the net spin, in electrons, of all the space that is nearer to it than to any other atom, so a vacancy's is shared among its neighbours. The parts by angular momentum are those within its PAW sphere, which misses much of a diffuse orbital and can take in some of a neighbour's. Places are in Å from the defect's middle. They and the axes are in the Cartesian frame of the primitive cell below. A small v is a vacancy.", "notes": ["The atom with the most spin lies 4.8 Å from the defect, so the defect's images in the next cells may have helped to set its place."], "structure_in_HSE06": {"in_words": "One La lies on an 8-fold site of Hf, with 8 O at 2.24 to 2.50 Å and 1 H at 2.64 Å. One H lies between the sites, with 1 O at 0.99 Å. Those two atoms are 2.64 Å apart.", "atoms_as_element_x_y_z_spin": ["La 0.72 -1.05 0.34 0.00", "H -0.72 1.05 -0.34 0.00", "O 0.23 1.27 -0.21 0.00", "O -2.55 1.15 -0.74 0.00", "Si 0.57 2.54 -1.26 0.00", "O 0.58 -3.26 -0.05 0.00", "O -1.49 2.38 1.43 0.00", "O -1.60 -0.94 0.69 0.00", "O 0.64 -2.25 2.42 0.00", "O 3.11 -0.90 0.62 0.08", "O 1.88 -0.94 -1.79 0.00", "O -0.67 -0.95 -1.72 0.00", "O 0.62 0.33 2.36 0.00", "O -0.63 2.49 -2.32 0.00", "Si -2.70 2.37 0.33 0.00", "Hf 0.58 2.39 1.90 0.00", "O 0.66 3.62 -0.08 0.00", "Hf -2.70 -0.98 -1.18 0.00", "O 5.45 -1.22 1.11 0.55", "O 7.16 -2.14 2.23 0.35"]}, "spin_on_all_atoms_by_element": {"HSE06": {"H": 0.0, "Hf": -0.02, "La": 0.0, "O": 1.03, "Si": -0.01}, "DD-PBE0": {"H": 0.0, "Hf": -0.02, "La": 0.0, "O": 1.03, "Si": -0.01}, "r²SCAN": {"H": 0.0, "Hf": -0.02, "La": 0.01, "O": 1.03, "Si": -0.01}, "PBEsol": {"H": 0.0, "Hf": -0.01, "La": 0.01, "O": 1.01, "Si": -0.01}}, "isotopes": {"¹³⁹La": {"I": "7/2", "γ/2π_MHz/T": 6.061, "Q_barn": 0.2, "natural_abundance_percent": 99.91, "tests_on_radicals": {"with pure d spin": "none", "with s-like spin": {"all_electron_a_in_HSE06_MHz": 2920, "VASP's_error_percent": {"HSE06": -8, "r²SCAN": -11, "PBEsol": -17}}, "VASP's_error_in_b_in_HSE06_percent": -2}}, "¹H": {"I": "1/2", "γ/2π_MHz/T": 42.577, "natural_abundance_percent": 99.9885, "tests_on_radicals": {"with s-like spin": {"all_electron_a_in_HSE06_MHz": 1440, "VASP's_error_percent": {"HSE06": 0, "r²SCAN": 1, "PBEsol": 0}}}}, "¹⁷O": {"I": "5/2", "γ/2π_MHz/T": -5.774, "Q_barn": -0.0256, "natural_abundance_percent": 0.038, "tests_on_radicals": {"with s-like spin": {"all_electron_a_in_HSE06_MHz": -275, "VASP's_error_percent": {"HSE06": 3, "r²SCAN": 15, "PBEsol": 6}}, "with pure p spin": {"all_electron_a_in_HSE06_MHz": -58.8, "VASP's_error_percent": {"HSE06": 5, "r²SCAN": 69, "PBEsol": 19}}, "VASP's_error_in_b_in_HSE06_percent": 2}}, "²⁹Si": {"I": "1/2", "γ/2π_MHz/T": -8.465, "natural_abundance_percent": 4.6832, "tests_on_radicals": {"with s-like spin": {"all_electron_a_in_HSE06_MHz": -416, "VASP's_error_percent": {"HSE06": 1, "r²SCAN": -5, "PBEsol": 2}}, "with pure p spin": {"all_electron_a_in_HSE06_MHz": -145, "VASP's_error_percent": {"HSE06": 3, "r²SCAN": -15, "PBEsol": 8}}, "VASP's_error_in_b_in_HSE06_percent": -1}}, "¹⁷⁷Hf": {"I": "7/2", "γ/2π_MHz/T": 1.728, "Q_barn": 3.37, "natural_abundance_percent": 18.6, "tests_on_radicals": {"with pure d spin": "none", "with s-like spin": {"all_electron_a_in_HSE06_MHz": 511, "VASP's_error_percent": {"HSE06": 10, "r²SCAN": 10, "PBEsol": 12}}, "VASP's_error_in_b_in_HSE06_percent": -7}}}, "about_the_shells": "No symmetry was imposed on the runs. The approximate point group has those of the crystal's operations that keep the nearby atoms within 0.07 Å (0.2 Å in a flexible network, if its bonds match), and the main spins and their couplings within 15%, in HSE06 or on a mesh if one was run. Spins and tensors are averaged over it, since the supercell and its k-point often have less symmetry than the defect. Where they split like nuclei by more than that, the group found is too low. A shell is the nuclei of one element that lie about as far from the defect's middle and whose principal values match within about 5% of the largest, by symmetry or by chance. Its values are their mean, and its place, neighbours and axis are those of one of them. Only the defect's own atoms, those with the most spin and the most strongly coupled are given, and none that lies nearly as close to the defect's image in the next cell. The values are for one frozen structure, whose spin can be gathered on fewer atoms than ESR finds. A real centre that hops or tunnels between like distortions shows their average, and one on another of the host's sites may differ.", "approximate_point_group": "C1", "shells": [{"nucleus": "¹³⁹La", "count": 1, "role": "the defect's own", "place_Å": "0.72 -1.05 0.34", "from_the_nearest_atom_with_the_most_spin_Å": 4.79, "neighbours": "8 O at 2.24 to 2.50 Å and 1 H at 2.64 Å", "spin_on_each_atom": {"HSE06": 0.004, "DD-PBE0": 0.004, "r²SCAN": 0.006, "PBEsol": 0.007}, "spin_in_its_sphere_in_HSE06": {"s": 0.001, "p": 0.003}, "isotropic_a_MHz": {"HSE06": 14.7, "DD-PBE0": 14.7, "r²SCAN": 21.7, "PBEsol": 12.4}, "axial_b_MHz": {"HSE06": 7.49, "DD-PBE0": 7.02, "r²SCAN": 11.5, "PBEsol": 14.5}, "principal_values_in_HSE06_MHz": [29.7, 7.25, 7.17], "axis_of_b_in_HSE06": "0.99 0.04 0.15"}, {"nucleus": "¹H", "count": 1, "role": "the defect's own", "place_Å": "-0.72 1.05 -0.34", "from_the_nearest_atom_with_the_most_spin_Å": 6.73, "neighbours": "1 O at 0.99 Å and 1 La at 2.64 Å", "spin_on_each_atom": {"HSE06": 0.0, "DD-PBE0": 0.0, "r²SCAN": 0.0, "PBEsol": 0.0}, "isotropic_a_MHz": {"HSE06": 0.01, "DD-PBE0": 0.0, "r²SCAN": 0.02, "PBEsol": 0.03}, "axial_b_MHz": {"HSE06": 0.29, "DD-PBE0": 0.29, "r²SCAN": 0.28, "PBEsol": 0.27}, "principal_values_in_HSE06_MHz": [0.59, -0.32, -0.24], "axis_of_b_in_HSE06": "0.88 -0.47 0.03"}, {"nucleus": "¹⁷O", "count": 1, "role": "the one with the most spin in HSE06", "place_Å": "5.45 -1.22 1.11", "neighbours": "1 Si at 1.65 Å and 1 Hf at 2.08 Å", "spin_on_each_atom": {"HSE06": 0.545, "DD-PBE0": 0.555, "r²SCAN": 0.49, "PBEsol": 0.429}, "spin_in_its_sphere_in_HSE06": {"s": 0.011, "p": 0.468}, "isotropic_a_MHz": {"HSE06": -59.6, "DD-PBE0": -61.0, "r²SCAN": -81.3, "PBEsol": -34.7}, "core's_part_of_a_in_HSE06_MHz": 75.7, "axial_b_MHz": {"HSE06": -89.7, "DD-PBE0": -91.3, "r²SCAN": -80.8, "PBEsol": -68.7}, "principal_values_in_HSE06_MHz": [-239, 30.5, 29.5], "axis_of_b_in_HSE06": "0.59 -0.41 0.70", "quadrupole_coupling_eQVzz/h_MHz": {"HSE06": -8.93, "DD-PBE0": -9.15, "r²SCAN": -7.61, "PBEsol": -6.21}, "η_in_HSE06": 0.81}, {"nucleus": "¹⁷O", "count": 1, "place_Å": "7.16 -2.14 2.23", "from_the_nearest_atom_with_the_most_spin_Å": 2.24, "neighbours": "1 Si at 1.66 Å and 2 Hf at 2.19 to 2.30 Å", "spin_on_each_atom": {"HSE06": 0.354, "DD-PBE0": 0.353, "r²SCAN": 0.341, "PBEsol": 0.32}, "spin_in_its_sphere_in_HSE06": {"s": 0.009, "p": 0.306}, "isotropic_a_MHz": {"HSE06": -55.5, "DD-PBE0": -56.6, "r²SCAN": -66.6, "PBEsol": -35.1}, "core's_part_of_a_in_HSE06_MHz": 50.0, "axial_b_MHz": {"HSE06": -59.2, "DD-PBE0": -59.2, "r²SCAN": -56.5, "PBEsol": -51.1}, "principal_values_in_HSE06_MHz": [-174, 4.42, 2.96], "axis_of_b_in_HSE06": "0.86 -0.30 0.41", "quadrupole_coupling_eQVzz/h_MHz": {"HSE06": 4.31, "DD-PBE0": 4.32, "r²SCAN": 3.98, "PBEsol": 3.6}, "η_in_HSE06": 0.92}, {"nucleus": "¹⁷O", "count": 1, "place_Å": "3.11 -0.90 0.62", "from_the_nearest_atom_with_the_most_spin_Å": 2.41, "neighbours": "1 Si at 1.60 Å, 1 Hf at 2.12 Å and 1 La at 2.40 Å", "spin_on_each_atom": {"HSE06": 0.079, "DD-PBE0": 0.077, "r²SCAN": 0.097, "PBEsol": 0.102}, "spin_in_its_sphere_in_HSE06": {"s": 0.001, "p": 0.073}, "isotropic_a_MHz": {"HSE06": -5.62, "DD-PBE0": -5.75, "r²SCAN": -10.3, "PBEsol": -3.11}, "core's_part_of_a_in_HSE06_MHz": 12.2, "axial_b_MHz": {"HSE06": -14.6, "DD-PBE0": -14.2, "r²SCAN": -17.2, "PBEsol": -17.1}, "principal_values_in_HSE06_MHz": [-34.7, 9.02, 8.85], "axis_of_b_in_HSE06": "0.99 0.03 -0.10", "quadrupole_coupling_eQVzz/h_MHz": {"HSE06": 3.45, "DD-PBE0": 3.42, "r²SCAN": 3.39, "PBEsol": 3.38}, "η_in_HSE06": 0.66}, {"nucleus": "²⁹Si", "count": 1, "place_Å": "4.03 -0.99 1.92", "from_the_nearest_atom_with_the_most_spin_Å": 1.65, "neighbours": "4 O at 1.60 to 1.65 Å", "spin_on_each_atom": {"HSE06": -0.007, "DD-PBE0": -0.007, "r²SCAN": -0.009, "PBEsol": -0.005}, "spin_in_its_sphere_in_HSE06": {"s": -0.003, "p": -0.007, "d": 0.001}, "isotropic_a_MHz": {"HSE06": 24.4, "DD-PBE0": 24.8, "r²SCAN": 23.8, "PBEsol": 19.1}, "axial_b_MHz": {"HSE06": -0.97, "DD-PBE0": -0.98, "r²SCAN": -0.74, "PBEsol": -0.76}, "principal_values_in_HSE06_MHz": [25.7, 25.0, 22.5], "axis_of_b_in_HSE06": "0.90 -0.13 -0.42"}, {"nucleus": "¹⁷⁷Hf", "count": 1, "place_Å": "7.33 -0.94 0.28", "from_the_nearest_atom_with_the_most_spin_Å": 2.08, "neighbours": "8 O at 2.03 to 2.30 Å", "spin_on_each_atom": {"HSE06": -0.013, "DD-PBE0": -0.013, "r²SCAN": -0.011, "PBEsol": -0.009}, "spin_in_its_sphere_in_HSE06": {"p": -0.001, "d": -0.012}, "isotropic_a_MHz": {"HSE06": -17.8, "DD-PBE0": -18.2, "r²SCAN": -16.0, "PBEsol": -12.6}, "axial_b_MHz": {"HSE06": -0.6, "DD-PBE0": -0.62, "r²SCAN": -0.55, "PBEsol": -0.44}, "principal_values_in_HSE06_MHz": [-18.9, -17.7, -16.6]}, {"nucleus": "²⁹Si", "count": 1, "place_Å": "7.18 -0.89 3.33", "from_the_nearest_atom_with_the_most_spin_Å": 2.83, "neighbours": "4 O at 1.61 to 1.66 Å", "spin_on_each_atom": {"HSE06": -0.004, "DD-PBE0": -0.004, "r²SCAN": -0.004, "PBEsol": -0.002}, "spin_in_its_sphere_in_HSE06": {"s": -0.002, "p": -0.003}, "isotropic_a_MHz": {"HSE06": 13.2, "DD-PBE0": 13.2, "r²SCAN": 13.8, "PBEsol": 11.3}, "axial_b_MHz": {"HSE06": -0.57, "DD-PBE0": -0.56, "r²SCAN": -0.52, "PBEsol": -0.49}, "principal_values_in_HSE06_MHz": [14.0, 13.6, 12.1], "axis_of_b_in_HSE06": "0.26 0.42 0.87"}], "agreement_between_methods": {"about": "Each is against HSE06. The overlap is 1 − Σ|s − s′|/Σ(|s| + |s′|) over all atoms, and is 1 where their spins are the same. The counts and the mean are over the shells above that have a principal value of 5 MHz or more in HSE06, and the mean is of the changes' sizes, in the principal value whose axis lies nearest to that of HSE06's largest. DD-PBE0 has nearly HSE06's share of exact exchange in this host, so their agreement is little test.", "DD-PBE0": {"overlap_of_the_atoms'_spins": 0.99, "shells_with_the_same_sign_of_a": "7 of 7", "same_strongest_shell": true, "mean_change_in_the_largest_principal_value_percent": 2}, "r²SCAN": {"overlap_of_the_atoms'_spins": 0.93, "shells_with_the_same_sign_of_a": "7 of 7", "same_strongest_shell": true, "mean_change_in_the_largest_principal_value_percent": 14}, "PBEsol": {"overlap_of_the_atoms'_spins": 0.86, "shells_with_the_same_sign_of_a": "7 of 7", "same_strongest_shell": true, "mean_change_in_the_largest_principal_value_percent": 23}}, "host_crystal": {"space_group": "I4_1/amd", "primitive_cell_Å": ["3.2906 3.2906 2.9854", "-3.2906 -3.2906 2.9854", "3.2906 -3.2906 -2.9854"], "supercell_matrix": [[3, 1, 1], [-1, 0, 2], [-2, -3, -2]], "nearest_image_Å": 13.7}, "run_times": ["a rough start in PBEsol or PBEsol+U, an HSE06 relaxation, and the couplings in HSE06 and then in the three other methods, in VASP (181 atoms): 29,763 s on 16 vCPUs (AMD EPYC)."]}